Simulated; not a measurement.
{"formula": "SnGeF6", "space_group": "C2/m", "property": "Mössbauer parameters", "of": {"nucleus": "119Sn"}, "method": {"name": "r²SCAN", "program": "dft", "known_error": "In our tests its isomer shifts missed 27 measured ones by 0.12 mm/s on average, and its splittings were typically a quarter off, and too large for tin(II)."}, "notes": ["The parameters are for atoms at rest. Velocities are for the γ ray of 23.87 keV. The splitting has the sign of eQVzz, for the excited level's tabulated quadrupole moment Q of −132 mb (Stone, IAEA, INDC(NDS)-0833, 2021).", "The isomer shift is against CaSnO₃ or SnO₂, from the density at the nucleus by a straight line that is fitted to the measured shifts of 27 sites. How well it ranks similar crystals hasn't been tested.", "Spin–orbit coupling is left out, which can move the gradients at and beside Sn. In our tests it moved some heavy elements' by next to nothing, and Bi's in Bi₂Se₃ by over half.", "The remaining notes are on the crystal's structure and ground state.", "The gap of a halide in r²SCAN is typically 25 to 35% too narrow, by our tests."], "structure": {"cell": {"a": 6.74, "b": 6.614, "c": 5.008, "beta": 109.04}, "sites": [["Sn", "2a", 0, 0, 0], ["Ge", "2d", 0, 0.5, 0.5], ["F", "4i", 0.2358, 0, 0.5089], ["F", "8j", 0.0808, 0.3108, 0.7749]], "relaxed_in": "r²SCAN", "starting_structure": "a calculated one from the Open Quantum Materials Database"}, "values": {"sites": {"Sn": {"isomer_shift_mm_per_s": 4.74, "quadrupole_splitting_mm_per_s": -0.58, "Vzz_1e21_V_per_m2": 7.01, "asymmetry": 0.12, "Vzz_axis": "at 66° to its shortest bond (to F)"}}}, "ground_state": {"method": "r²SCAN", "program": "dft", "energy_above_hull_meV_per_atom": 38, "magnetic_order": "none"}, "notes_on_the_results": {"notes": ["By Löwdin's projections, Sn's valence shell holds 1.94 s and 0.77 p electrons, of which the p orbital along the axis of Vzz holds 0.21 electrons, and the two across it 0.28 each on average. These counts move charge from anions to cations, so they compare only between sites with like neighbours, and to about 0.03 electron. In our tests an imbalance of under 0.2 electron followed the gradient poorly. In a few test crystals an s electron was worth about +3.6 mm/s of shift, and a p electron −0.4.", "The remaining notes are on the crystal's structure and ground state.", "The crystal lies 38 meV per atom above another structure of this formula, one from Alexandria in space group C2/c."]}, "run_times": {"this_property": ["r²SCAN single point with electric field gradients (8 atoms, 360 k-points): 11 s on 4 vCPUs (AMD EPYC).", "r²SCAN single point (8 atoms, 360 k-points): 15 s on 4 vCPUs (AMD EPYC).", "Together these used 1.7 vCPU-minutes."]}}